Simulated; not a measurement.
{"formula": "Y5NS4", "space_group": "I4/mmm", "property": "plasma frequency and Fermi velocity", "method": {"name": "r²SCAN", "program": "The DFT code and BoltzTraP2 26.3.1", "known_error": "In our tests on 28 metals, its plasma frequencies missed the measured ones by 13% in the median and were mostly too high, most of all in the magnets Fe and FeSn, at 1.7 and 2.6 times the measured."}, "notes": ["BoltzTraP2 interpolated the bands from 273 irreducible k-points. The sums over the Fermi surface are at 300 K, without spin–orbit coupling. The plasma frequency is Drude's, unscreened. All electrons are taken to have one mean free path λ, which isn't calculated. Correlations that make electrons heavier are left out."], "structure": {"cell": {"a": 3.831, "c": 27.206}, "sites": [["Y", "2a", 0, 0, 0], ["Y", "4e", 0, 0, 0.2023], ["Y", "4e", 0, 0, 0.4146], ["N", "2b", 0, 0, 0.5], ["S", "4e", 0, 0, 0.0992], ["S", "4e", 0, 0, 0.3048]], "relaxed_in": "r²SCAN", "starting_structure": "a calculated one from the Alexandria database"}, "values": {"plasma_frequency_eV": 4.99, "rms_fermi_velocity_1e5_m_per_s": 7.43, "resistivity_times_mean_free_path_1e-16_ohm_m2": 15.3, "lowest_plasma_frequency_eV": 3.7, "highest_plasma_frequency_eV": 5.52, "resistivity_times_mean_free_path_along_best_axis_1e-16_ohm_m2": 12.7, "resistivity_times_mean_free_path_along_worst_axis_1e-16_ohm_m2": 26.4}, "ground_state": {"method": "r²SCAN", "program": "dft", "energy_above_hull_meV_per_atom": 68, "magnetic_order": "none"}, "notes_on_the_results": {"notes": ["The plasma frequency is 5.52 eV in the ab plane and 3.70 along c, with a root mean square of 4.99. On their own k-mesh, these sums have 0.34 states per eV and atom at the Fermi level.", "The resistivity times λ is 12.7 × 10⁻¹⁶ Ω m² in the ab plane and 26.4 along c, with a harmonic mean of 15.3."]}, "run_times": {"this_property": ["r²SCAN single point with band energies (10 atoms, 200 k-points, bands at 51 k-points): 16 s on 4 vCPUs (AMD EPYC).", "r²SCAN single point with band energies, 4 runs (10 atoms, 200 k-points): from 7 s (bands at 320 k-points) to 9 s (bands at 273 k-points) on 16 vCPUs (AMD EPYC), summing to 33 s.", "BoltzTraP2, band interpolation and Boltzmann transport, 3 runs (10 atoms, 6 bands): from 9 s (273 irreducible k-points) to 11 s (119 irreducible k-points) on 4 vCPUs (Intel Xeon), summing to 31 s.", "Together these used 12 vCPU-minutes."]}}